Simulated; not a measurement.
{"formula": "La2MgAl", "space_group": "P4/mmm", "property": "electric field gradients and quadrupole couplings", "method": {"name": "r²SCAN", "program": "dft", "known_error": "In our tests on 74 crystals, 83 quadrupole couplings of various elements lay typically 10% from the measured ones, and within 25% four times in five, though small ones can be far off."}, "notes": ["The gradients are for atoms at rest. Vzz is the tensor's principal value of largest size. A coupling is the size of eQVzz/h, for the isotope's tabulated quadrupole moment Q (Stone, IAEA, INDC(NDS)-0833, 2021)."], "caution": "Some of these results are doubtful; see the notes after them.", "structure": {"cell": {"a": 3.847, "c": 8.009}, "sites": [["La", "2g", 0, 0, 0.2682], ["Mg", "1c", 0.5, 0.5, 0], ["Al", "1d", 0.5, 0.5, 0.5]], "relaxed_in": "r²SCAN", "starting_structure": "a calculated one from the Alexandria database"}, "values": {"sites": {"La": {"Vzz_1e21_V_per_m2": -1.73, "asymmetry": 0.0, "isotope": "139La", "quadrupole_coupling_size_MHz": 8.62, "highest_NQR_line_MHz": 1.85}, "Mg": {"Vzz_1e21_V_per_m2": 0.62, "asymmetry": 0.0, "isotope": "25Mg", "quadrupole_coupling_size_MHz": 2.96, "highest_NQR_line_MHz": 0.889}, "Al": {"Vzz_1e21_V_per_m2": -1.44, "asymmetry": 0.0, "Vzz_axis": "along c", "isotope": "27Al", "quadrupole_coupling_size_MHz": 5.11, "highest_NQR_line_MHz": 1.53}}}, "ground_state": {"method": "r²SCAN", "program": "dft", "energy_above_hull_meV_per_atom": 38, "magnetic_order": "none"}, "notes_on_the_results": {"notes": ["By Löwdin's projections, Al's p orbital along the axis of Vzz holds 0.87 electrons, and the two across it 0.67 each on average. These counts move charge from anions to cations, so they compare only between sites with like neighbours, and to about 0.03 electron. In our tests an imbalance of under 0.2 electron followed the gradient poorly.", "At La and Mg, a coarser mesh of k-points may change the gradient by up to a quarter, or by 0.04 × 10²¹ V/m² where it is small.", "The remaining notes are on the crystal's structure and ground state.", "Another structure of this formula, one from the Materials Project in space group Fm-3m, lies 14 meV per atom below the crystal."]}, "run_times": {"this_property": ["r²SCAN single point with electric field gradients (4 atoms, 8,712 k-points): 12 s on 16 vCPUs (AMD EPYC).", "r²SCAN single point with electric field gradients (4 atoms, 3,150 k-points): 18 s on 4 vCPUs (AMD EPYC).", "r²SCAN single point (4 atoms, 1,728 k-points): 15 s on 4 vCPUs (AMD EPYC).", "Together these used 5.4 vCPU-minutes."]}}